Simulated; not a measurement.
{"material": "amorphous Hf₀.₈Zr₀.₂O₂ on GaN", "family": "amorphous insulators on GaN and silicon carbide", "design": {"channel": "GaN", "host": "Hf", "guest": "Zr", "share": 0.2, "nitrogen": 0}, "what": "one periodic stack of amorphous Hf₀.₈Zr₀.₂O₂ and GaN(0001), with two interfaces", "formula": "Ga120Hf28Zr7H18N120O79", "method": "Quenched from the melt with the learned potential PET-MAD, and partly relaxed in r²SCAN with the channel's inner planes held. The barriers use this stack's line-up, HSE06 edges for the channel, and dielectric-dependent PBE0 edges for the vibrating glass. The channel is two mirrored halves, whose backs are capped with hydrogen and face each other across a gap.", "check_against_measurements": {"summary": "Barriers for holes were compared with 18 photoemission values from three groups, mostly of simple oxides on GaN. A change of insulator within one group's values was 0.63 eV off, against 1.03 eV for predicting no change, but among the metal oxides alone it was hardly better than predicting no change. Barriers for electrons failed the same check (1.6 eV off, no better than no change), and oxynitrides, the interface's own dipole and the other properties are unchecked.", "properties": {"barrier for holes": {"bar": "missed, with an error in a change of 0.63 eV, where 0.5 was allowed and predicting no change gives 1.03", "least_change_taken_as_resolved": "0.65 eV"}}, "failed": {"barrier for electrons": "an error in a change of 1.63 eV, against a bar of 0.50 and 1.60 for predicting no change"}}, "caveats": ["The hybrid's gaps of these glasses can miss those of real films by about 2 eV either way. Silica's is 9.9 eV against a measured 8.9 (Afanas'ev and Stesmans, 2000), and MgO's barriers on GaN are 2.3 eV for holes and 0.1 for electrons, against a measured 1.2 and 2.8 (Supardan and colleagues, 2019)."], "caution": "Some of these results are doubtful; see the notes after them.", "against_photoemission": "This very pair wasn't compared. In the check's HfO₂ on GaN, the barrier for holes is 0.31 eV above the median of 2 series of measurements (whose values span 1.3 eV). This design may miss by another amount.", "quench_ps": 13.8, "barriers_ev": {"electrons": 1.605, "holes": 1.306}, "r2scan_gap_at_one_k_point_ev": 2.408, "largest_force_left_ev_angstrom": 0.077, "structure_from_learned_potential": {"lattice_angstrom": [[9.567, 5.524, 0.0], [-9.567, 5.524, 0.0], [0.0, 0.0, 44.252]], "sites_fractional": [["Ga", 0.994, 0.4993, 0.6363], ["Ga", 0.1652, 0.8345, 0.6324], ["Ga", 0.9989, 0.0044, 0.635], ["Ga", 0.1632, 0.3312, 0.6349], ["Ga", 0.3333, 0.6631, 0.6345], ["Ga", 0.3306, 0.1674, 0.6329], ["Ga", 0.5003, 0.4998, 0.635], ["Ga", 0.6686, 0.8348, 0.6323], ["Ga", 0.4994, 0.9957, 0.6336], ["Ga", 0.6618, 0.3283, 0.6325], ["Ga", 0.8304, 0.6639, 0.6337], ["Ga", 0.8332, 0.1649, 0.6357], ["N", 0.1646, 0.6637, 0.6213], ["N", 0.334, 0.9992, 0.6193], ["N", 0.1652, 0.1681, 0.619], ["N", 0.3325, 0.4971, 0.6203], ["N", 0.497, 0.8295, 0.6191], ["N", 0.498, 0.3346, 0.6195], ["N", 0.665, 0.6648, 0.6197], ["N", 0.8327, 0.0019, 0.6189], ["N", 0.6654, 0.1608, 0.6195], ["N", 0.8307, 0.498, 0.6192], ["N", 0.9968, 0.8344, 0.6202], ["N", 0.9982, 0.3354, 0.6209], ["Ga", 0.1661, 0.6654, 0.576], ["Ga", 0.334, 0.0002, 0.5752], ["Ga", 0.1662, 0.167, 0.5754], ["Ga", 0.3333, 0.4992, 0.5758], ["Ga", 0.4994, 0.8329, 0.5752], ["Ga", 0.4997, 0.3339, 0.5753], ["Ga", 0.6662, 0.6659, 0.5754], ["Ga", 0.8338, 0.0011, 0.5753], ["Ga", 0.667, 0.1654, 0.5755], ["Ga", 0.8337, 0.4998, 0.5754], ["Ga", 0.9992, 0.834, 0.5757], ["Ga", 0.9996, 0.3337, 0.5763], ["N", 0.0, 0.5, 0.5609], ["N", 0.1667, 0.8333, 0.5609], ["N", 0.0, 0.0, 0.5609], ["N", 0.1667, 0.3333, 0.5609], ["N", 0.3333, 0.6667, 0.5609], ["N", 0.3333, 0.1667, 0.5609], ["N", 0.5, 0.5, 0.5609], ["N", 0.6667, 0.8333, 0.5609], ["N", 0.5, 0.0, 0.5609], ["N", 0.6667, 0.3333, 0.5609], ["N", 0.8333, 0.6667, 0.5609], ["N", 0.8333, 0.1667, 0.5609], ["Ga", 0.0, 0.5, 0.5167], ["Ga", 0.1667, 0.8333, 0.5167], ["Ga", 0.0, 0.0, 0.5167], ["Ga", 0.1667, 0.3333, 0.5167], ["Ga", 0.3333, 0.6667, 0.5167], ["Ga", 0.3333, 0.1667, 0.5167], ["Ga", 0.5, 0.5, 0.5167], ["Ga", 0.6667, 0.8333, 0.5167], ["Ga", 0.5, 0.0, 0.5167], ["Ga", 0.6667, 0.3333, 0.5167], ["Ga", 0.8333, 0.6667, 0.5167], ["Ga", 0.8333, 0.1667, 0.5167], ["N", 0.1667, 0.6667, 0.5022], ["N", 0.3333, 1.0, 0.5022], ["N", 0.1667, 0.1667, 0.5022], ["N", 0.3333, 0.5, 0.5022], ["N", 0.5, 0.8333, 0.5022], ["N", 0.5, 0.3333, 0.5022], ["N", 0.6667, 0.6667, 0.5022], ["N", 0.8333, 1.0, 0.5022], ["N", 0.6667, 0.1667, 0.5022], ["N", 0.8333, 0.5, 0.5022], ["N", 0.0, 0.8333, 0.5022], ["N", 1.0, 0.3333, 0.5022], ["Ga", 0.1667, 0.6667, 0.458], ["Ga", 0.3333, 1.0, 0.458], ["Ga", 0.1667, 0.1667, 0.458], ["Ga", 0.3333, 0.5, 0.458], ["Ga", 0.5, 0.8333, 0.458], ["Ga", 0.5, 0.3333, 0.458], ["Ga", 0.6667, 0.6667, 0.458], ["Ga", 0.8333, 1.0, 0.458], ["Ga", 0.6667, 0.1667, 0.458], ["Ga", 0.8333, 0.5, 0.458], ["Ga", 0.0, 0.8333, 0.458], ["Ga", 1.0, 0.3333, 0.458], ["N", 0.0, 0.5, 0.4435], ["N", 0.1667, 0.8333, 0.4435], ["N", 0.0, 0.0, 0.4435], ["N", 0.1667, 0.3333, 0.4435], ["N", 0.3333, 0.6667, 0.4435], ["N", 0.3333, 0.1667, 0.4435], ["N", 0.5, 0.5, 0.4435], ["N", 0.6667, 0.8333, 0.4435], ["N", 0.5, 0.0, 0.4435], ["N", 0.6667, 0.3333, 0.4435], ["N", 0.8333, 0.6667, 0.4435], ["N", 0.8333, 0.1667, 0.4435], ["Ga", 0.0, 0.5, 0.3993], ["Ga", 0.1667, 0.8333, 0.3993], ["Ga", 0.0, 0.0, 0.3993], ["Ga", 0.1667, 0.3333, 0.3993], ["Ga", 0.3333, 0.6667, 0.3993], ["Ga", 0.3333, 0.1667, 0.3993], ["Ga", 0.5, 0.5, 0.3993], ["Ga", 0.6667, 0.8333, 0.3993], ["Ga", 0.5, 0.0, 0.3993], ["Ga", 0.6667, 0.3333, 0.3993], ["Ga", 0.8333, 0.6667, 0.3993], ["Ga", 0.8333, 0.1667, 0.3993], ["N", 0.1667, 0.6667, 0.3848], ["N", 0.3333, 1.0, 0.3848], ["N", 0.1667, 0.1667, 0.3848], ["N", 0.3333, 0.5, 0.3848], ["N", 0.5, 0.8333, 0.3848], ["N", 0.5, 0.3333, 0.3848], ["N", 0.6667, 0.6667, 0.3848], ["N", 0.8333, 1.0, 0.3848], ["N", 0.6667, 0.1667, 0.3848], ["N", 0.8333, 0.5, 0.3848], ["N", 0.0, 0.8333, 0.3848], ["N", 1.0, 0.3333, 0.3848], ["H", 0.3333, 1.0, 0.3618], ["H", 0.1667, 0.1667, 0.3618], ["H", 0.3333, 0.5, 0.3618], ["H", 0.5, 0.8333, 0.3618], ["H", 0.6667, 0.6667, 0.3618], ["H", 0.6667, 0.1667, 0.3618], ["H", 0.8333, 0.5, 0.3618], ["H", 0.0, 0.8333, 0.3618], ["H", 1.0, 0.3333, 0.3618], ["Ga", 0.9971, 0.4983, 0.001], ["Ga", 0.1663, 0.8323, 0.0006], ["Ga", 0.9975, 0.9911, 0.9984], ["Ga", 0.1641, 0.3306, 0.0005], ["Ga", 0.3304, 0.6651, 0.0], ["Ga", 0.3344, 0.1638, 0.0004], ["Ga", 0.4984, 0.4969, 0.0019], ["Ga", 0.668, 0.8322, 0.9999], ["Ga", 0.4969, 0.9949, 0.0001], ["Ga", 0.6687, 0.3313, 0.0016], ["Ga", 0.8333, 0.6629, 1.0], ["Ga", 0.8315, 0.1599, 0.0007], ["N", 0.166, 0.6653, 0.0146], ["N", 0.3322, 0.9983, 0.0151], ["N", 0.1642, 0.1621, 0.013], ["N", 0.3295, 0.4976, 0.0146], ["N", 0.4997, 0.8299, 0.0143], ["N", 0.4993, 0.3312, 0.0152], ["N", 0.6658, 0.6646, 0.0142], ["N", 0.8342, 0.9952, 0.0145], ["N", 0.6656, 0.1598, 0.0148], ["N", 0.8325, 0.4979, 0.0156], ["N", 0.0, 0.8303, 0.0151], ["N", 0.9978, 0.3287, 0.0147], ["Ga", 0.1667, 0.6668, 0.0587], ["Ga", 0.3332, 0.9998, 0.0589], ["Ga", 0.166, 0.1655, 0.058], ["Ga", 0.3326, 0.5, 0.0588], ["Ga", 0.5003, 0.8331, 0.0585], ["Ga", 0.5, 0.333, 0.059], ["Ga", 0.6673, 0.6669, 0.0585], ["Ga", 0.8338, 0.9993, 0.0585], ["Ga", 0.6666, 0.1654, 0.0587], ["Ga", 0.8333, 0.5001, 0.0591], ["Ga", 0.0001, 0.8332, 0.0586], ["Ga", 0.9997, 0.3327, 0.0587], ["N", 0.0, 0.5, 0.0732], ["N", 0.1667, 0.8333, 0.0732], ["N", 0.0, 0.0, 0.0732], ["N", 0.1667, 0.3333, 0.0732], ["N", 0.3333, 0.6667, 0.0732], ["N", 0.3333, 0.1667, 0.0732], ["N", 0.5, 0.5, 0.0732], ["N", 0.6667, 0.8333, 0.0732], ["N", 0.5, 0.0, 0.0732], ["N", 0.6667, 0.3333, 0.0732], ["N", 0.8333, 0.6667, 0.0732], ["N", 0.8333, 0.1667, 0.0732], ["Ga", 0.0, 0.5, 0.1174], ["Ga", 0.1667, 0.8333, 0.1174], ["Ga", 0.0, 0.0, 0.1174], ["Ga", 0.1667, 0.3333, 0.1174], ["Ga", 0.3333, 0.6667, 0.1174], ["Ga", 0.3333, 0.1667, 0.1174], ["Ga", 0.5, 0.5, 0.1174], ["Ga", 0.6667, 0.8333, 0.1174], ["Ga", 0.5, 0.0, 0.1174], ["Ga", 0.6667, 0.3333, 0.1174], ["Ga", 0.8333, 0.6667, 0.1174], ["Ga", 0.8333, 0.1667, 0.1174], ["N", 0.1667, 0.6667, 0.1318], ["N", 0.3333, 1.0, 0.1318], ["N", 0.1667, 0.1667, 0.1318], ["N", 0.3333, 0.5, 0.1318], ["N", 0.5, 0.8333, 0.1318], ["N", 0.5, 0.3333, 0.1318], ["N", 0.6667, 0.6667, 0.1318], ["N", 0.8333, 1.0, 0.1318], ["N", 0.6667, 0.1667, 0.1318], ["N", 0.8333, 0.5, 0.1318], ["N", 0.0, 0.8333, 0.1318], ["N", 1.0, 0.3333, 0.1318], ["Ga", 0.1667, 0.6667, 0.1761], ["Ga", 0.3333, 1.0, 0.1761], ["Ga", 0.1667, 0.1667, 0.1761], ["Ga", 0.3333, 0.5, 0.1761], ["Ga", 0.5, 0.8333, 0.1761], ["Ga", 0.5, 0.3333, 0.1761], ["Ga", 0.6667, 0.6667, 0.1761], ["Ga", 0.8333, 1.0, 0.1761], ["Ga", 0.6667, 0.1667, 0.1761], ["Ga", 0.8333, 0.5, 0.1761], ["Ga", 0.0, 0.8333, 0.1761], ["Ga", 1.0, 0.3333, 0.1761], ["N", 0.0, 0.5, 0.1905], ["N", 0.1667, 0.8333, 0.1905], ["N", 0.0, 0.0, 0.1905], ["N", 0.1667, 0.3333, 0.1905], ["N", 0.3333, 0.6667, 0.1905], ["N", 0.3333, 0.1667, 0.1905], ["N", 0.5, 0.5, 0.1905], ["N", 0.6667, 0.8333, 0.1905], ["N", 0.5, 0.0, 0.1905], ["N", 0.6667, 0.3333, 0.1905], ["N", 0.8333, 0.6667, 0.1905], ["N", 0.8333, 0.1667, 0.1905], ["Ga", 0.0, 0.5, 0.2348], ["Ga", 0.1667, 0.8333, 0.2348], ["Ga", 0.0, 0.0, 0.2348], ["Ga", 0.1667, 0.3333, 0.2348], ["Ga", 0.3333, 0.6667, 0.2348], ["Ga", 0.3333, 0.1667, 0.2348], ["Ga", 0.5, 0.5, 0.2348], ["Ga", 0.6667, 0.8333, 0.2348], ["Ga", 0.5, 0.0, 0.2348], ["Ga", 0.6667, 0.3333, 0.2348], ["Ga", 0.8333, 0.6667, 0.2348], ["Ga", 0.8333, 0.1667, 0.2348], ["N", 0.1667, 0.6667, 0.2492], ["N", 0.3333, 1.0, 0.2492], ["N", 0.1667, 0.1667, 0.2492], ["N", 0.3333, 0.5, 0.2492], ["N", 0.5, 0.8333, 0.2492], ["N", 0.5, 0.3333, 0.2492], ["N", 0.6667, 0.6667, 0.2492], ["N", 0.8333, 1.0, 0.2492], ["N", 0.6667, 0.1667, 0.2492], ["N", 0.8333, 0.5, 0.2492], ["N", 0.0, 0.8333, 0.2492], ["N", 1.0, 0.3333, 0.2492], ["H", 0.3333, 1.0, 0.2723], ["H", 0.1667, 0.1667, 0.2723], ["H", 0.3333, 0.5, 0.2723], ["H", 0.5, 0.8333, 0.2723], ["H", 0.6667, 0.6667, 0.2723], ["H", 0.6667, 0.1667, 0.2723], ["H", 0.8333, 0.5, 0.2723], ["H", 0.0, 0.8333, 0.2723], ["H", 1.0, 0.3333, 0.2723], ["Zr", 0.8512, 0.9914, 0.9283], ["O", 0.9654, 0.1747, 0.9053], ["O", 0.6524, 0.3009, 0.6727], ["O", 0.2063, 0.874, 0.7303], ["Hf", 0.5289, 0.1718, 0.935], ["O", 0.3628, 0.6403, 0.7339], ["O", 0.5817, 0.8943, 0.8432], ["O", 0.1716, 0.3822, 0.8456], ["Hf", 0.3291, 0.3255, 0.9342], ["Hf", 0.2848, 0.7636, 0.7555], ["Hf", 0.1038, 0.7924, 0.8138], ["O", 0.8168, 0.3905, 0.7812], ["O", 0.463, 0.471, 0.7419], ["Hf", 0.7741, 0.9808, 0.8257], ["Hf", 0.6814, 0.0534, 0.7606], ["O", 0.8021, 0.1441, 0.7979], ["O", 0.2853, 0.9387, 0.789], ["O", 0.7753, 0.1466, 0.8533], ["Zr", 0.3285, 0.4713, 0.7043], ["O", 0.0432, 0.014, 0.7319], ["O", 0.6475, 0.74, 0.7291], ["O", 0.6693, 0.8377, 0.9571], ["O", 0.3246, 0.2301, 0.8438], ["O", 0.392, 0.6138, 0.8521], ["Hf", 0.7982, 0.3212, 0.6998], ["O", 0.5686, 0.5259, 0.8578], ["O", 0.1638, 0.3308, 0.9564], ["O", 0.4047, 0.0003, 0.9029], ["O", 0.3574, 0.6541, 0.6768], ["O", 0.3794, 0.4949, 0.9062], ["O", 0.8489, 0.6656, 0.9594], ["O", 0.1419, 0.4211, 0.7861], ["Hf", 0.0183, 0.6967, 0.7024], ["O", 0.9538, 0.3211, 0.7296], ["O", 0.1998, 0.9621, 0.8422], ["O", 0.9767, 0.0839, 0.8462], ["O", 0.667, 0.8432, 0.6734], ["O", 0.5071, 0.3288, 0.9118], ["O", 0.7176, 0.9305, 0.893], ["Hf", 0.0006, 0.4495, 0.7637], ["O", 0.6531, 0.6702, 0.9067], ["Zr", 0.8606, 0.869, 0.7524], ["Hf", 0.2485, 0.5783, 0.8194], ["Hf", 0.9833, 0.5691, 0.8704], ["O", 0.6694, 0.1931, 0.7334], ["O", 0.2267, 0.2334, 0.8949], ["O", 0.9791, 0.9566, 0.9568], ["Zr", 0.5822, 0.0206, 0.8803], ["O", 0.1317, 0.7309, 0.905], ["O", 0.5048, 0.506, 0.6792], ["O", 0.3202, 0.1484, 0.6736], ["Zr", 0.1217, 0.0609, 0.8681], ["O", 0.7041, 0.4376, 0.7272], ["O", 0.0932, 0.6119, 0.7332], ["Hf", 0.343, 0.017, 0.6968], ["O", 0.3789, 0.2244, 0.7813], ["O", 0.8503, 0.193, 0.6778], ["O", 0.169, 0.8343, 0.9585], ["Hf", 0.3133, 0.8233, 0.9283], ["O", 0.6104, 0.3715, 0.808], ["Hf", 0.6702, 0.4982, 0.8947], ["Hf", 0.7348, 0.2792, 0.8221], ["O", 0.7496, 0.4377, 0.86], ["O", 0.9973, 0.9265, 0.9002], ["O", 0.6801, 0.173, 0.9097], ["O", 0.6662, 0.3108, 0.9615], ["O", 0.163, 0.6762, 0.8446], ["O", 0.9958, 0.0467, 0.6742], ["O", 0.8263, 0.6526, 0.6758], ["Hf", 0.3477, 0.4076, 0.8635], ["O", 0.5688, 0.137, 0.7882], ["O", 0.0133, 0.863, 0.7824], ["O", 0.9999, 0.4809, 0.9604], ["O", 0.9643, 0.511, 0.6791], ["O", 0.4928, 0.9056, 0.7405], ["O", 0.6991, 0.6458, 0.782], ["Hf", 0.6782, 0.5856, 0.7088], ["O", 0.8213, 0.0316, 0.734], ["O", 0.4012, 0.5002, 0.8006], ["O", 0.9433, 0.4055, 0.8379], ["O", 0.1308, 0.6515, 0.7881], ["Hf", 0.7147, 0.5769, 0.8223], ["O", 0.1636, 0.84, 0.6748], ["Hf", 0.9936, 0.3317, 0.9373], ["O", 0.1294, 0.1416, 0.7853], ["Hf", 0.5045, 0.6728, 0.9357], ["O", 0.3516, 0.1819, 0.9583], ["O", 0.3918, 0.7274, 0.7904], ["O", 0.4768, 0.9624, 0.6772], ["Hf", 0.2655, 0.3329, 0.7744], ["O", 0.1937, 0.3039, 0.7315], ["Hf", 0.0017, 0.165, 0.7067], ["Zr", 0.5228, 0.6576, 0.7701], ["O", 0.4662, 0.9878, 0.9589], ["O", 0.472, 0.4989, 0.9602], ["Hf", 0.9971, 0.7811, 0.9314], ["O", 0.3458, 0.6861, 0.9577], ["O", 0.4588, 0.7865, 0.9039], ["O", 0.5423, 0.1375, 0.8471], ["O", 0.8804, 0.7217, 0.7288], ["Hf", 0.5759, 0.2873, 0.7593], ["Hf", 0.9781, 0.2706, 0.864], ["Hf", 0.1982, 0.0333, 0.7604], ["O", 0.3971, 0.1381, 0.7335], ["Hf", 0.3937, 0.1218, 0.8197], ["O", 0.1654, 0.3435, 0.6771], ["Hf", 0.5866, 0.7375, 0.8685], ["Zr", 0.5195, 0.8146, 0.6997], ["O", 0.92, 0.6674, 0.8341], ["O", 0.8567, 0.1494, 0.9586], ["O", 0.8742, 0.6127, 0.9025], ["O", 0.7384, 0.7784, 0.8381], ["O", 0.7028, 0.8843, 0.7827], ["O", 0.0067, 0.4232, 0.8956]]}, "structure_after_r2scan": {"lattice_angstrom": [[9.567, 5.524, 0.0], [-9.567, 5.524, 0.0], [0.0, 0.0, 44.252]], "sites_fractional": [["Ga", 0.9953, 0.5008, 0.6361], ["Ga", 0.1664, 0.8352, 0.6323], ["Ga", 0.9999, 0.0054, 0.6351], ["Ga", 0.1645, 0.3324, 0.6349], ["Ga", 0.3351, 0.6643, 0.6345], ["Ga", 0.3313, 0.1676, 0.6326], ["Ga", 0.5014, 0.5007, 0.6351], ["Ga", 0.6696, 0.8356, 0.6324], ["Ga", 0.5005, 0.9965, 0.6334], ["Ga", 0.6632, 0.3292, 0.6324], ["Ga", 0.8313, 0.6646, 0.6337], ["Ga", 0.8343, 0.1661, 0.6355], ["N", 0.1661, 0.6647, 0.6211], ["N", 0.3352, 0.9999, 0.619], ["N", 0.1662, 0.1691, 0.6189], ["N", 0.334, 0.4981, 0.6202], ["N", 0.4983, 0.8305, 0.619], ["N", 0.4989, 0.3353, 0.6194], ["N", 0.6658, 0.6656, 0.6197], ["N", 0.8338, 0.0028, 0.6189], ["N", 0.6664, 0.1617, 0.6194], ["N", 0.8317, 0.499, 0.6191], ["N", 0.9981, 0.8354, 0.6202], ["N", 0.9994, 0.3365, 0.6208], ["Ga", 0.1664, 0.6655, 0.576], ["Ga", 0.3342, 0.0003, 0.5751], ["Ga", 0.1662, 0.1672, 0.5754], ["Ga", 0.3335, 0.4993, 0.5759], ["Ga", 0.4996, 0.833, 0.5752], ["Ga", 0.4999, 0.3342, 0.5754], ["Ga", 0.6663, 0.666, 0.5755], ["Ga", 0.8339, 0.0012, 0.5754], ["Ga", 0.6671, 0.1655, 0.5755], ["Ga", 0.8337, 0.5, 0.5754], ["Ga", 0.9992, 0.8342, 0.5757], ["Ga", 0.9999, 0.3339, 0.5763], ["N", 0.0, 0.5, 0.5609], ["N", 0.1667, 0.8333, 0.5609], ["N", 0.0, 0.0, 0.5609], ["N", 0.1667, 0.3333, 0.5609], ["N", 0.3333, 0.6667, 0.5609], ["N", 0.3333, 0.1667, 0.5609], ["N", 0.5, 0.5, 0.5609], ["N", 0.6667, 0.8333, 0.5609], ["N", 0.5, 0.0, 0.5609], ["N", 0.6667, 0.3333, 0.5609], ["N", 0.8333, 0.6667, 0.5609], ["N", 0.8333, 0.1667, 0.5609], ["Ga", 0.0, 0.5, 0.5167], ["Ga", 0.1667, 0.8333, 0.5167], ["Ga", 0.0, 0.0, 0.5167], ["Ga", 0.1667, 0.3333, 0.5167], ["Ga", 0.3333, 0.6667, 0.5167], ["Ga", 0.3333, 0.1667, 0.5167], ["Ga", 0.5, 0.5, 0.5167], ["Ga", 0.6667, 0.8333, 0.5167], ["Ga", 0.5, 0.0, 0.5167], ["Ga", 0.6667, 0.3333, 0.5167], ["Ga", 0.8333, 0.6667, 0.5167], ["Ga", 0.8333, 0.1667, 0.5167], ["N", 0.1667, 0.6667, 0.5022], ["N", 0.3333, 1.0, 0.5022], ["N", 0.1667, 0.1667, 0.5022], ["N", 0.3333, 0.5, 0.5022], ["N", 0.5, 0.8333, 0.5022], ["N", 0.5, 0.3333, 0.5022], ["N", 0.6667, 0.6667, 0.5022], ["N", 0.8333, 1.0, 0.5022], ["N", 0.6667, 0.1667, 0.5022], ["N", 0.8333, 0.5, 0.5022], ["N", 0.0, 0.8333, 0.5022], ["N", 1.0, 0.3333, 0.5022], ["Ga", 0.1667, 0.6667, 0.458], ["Ga", 0.3333, 1.0, 0.458], ["Ga", 0.1667, 0.1667, 0.458], ["Ga", 0.3333, 0.5, 0.458], ["Ga", 0.5, 0.8333, 0.458], ["Ga", 0.5, 0.3333, 0.458], ["Ga", 0.6667, 0.6667, 0.458], ["Ga", 0.8333, 1.0, 0.458], ["Ga", 0.6667, 0.1667, 0.458], ["Ga", 0.8333, 0.5, 0.458], ["Ga", 0.0, 0.8333, 0.458], ["Ga", 1.0, 0.3333, 0.458], ["N", 0.0, 0.5, 0.4435], ["N", 0.1667, 0.8333, 0.4435], ["N", 0.0, 0.0, 0.4435], ["N", 0.1667, 0.3333, 0.4435], ["N", 0.3333, 0.6667, 0.4435], ["N", 0.3333, 0.1667, 0.4435], ["N", 0.5, 0.5, 0.4435], ["N", 0.6667, 0.8333, 0.4435], ["N", 0.5, 0.0, 0.4435], ["N", 0.6667, 0.3333, 0.4435], ["N", 0.8333, 0.6667, 0.4435], ["N", 0.8333, 0.1667, 0.4435], ["Ga", 0.0, 0.5, 0.3993], ["Ga", 0.1667, 0.8333, 0.3993], ["Ga", 0.0, 0.0, 0.3993], ["Ga", 0.1667, 0.3333, 0.3993], ["Ga", 0.3333, 0.6667, 0.3993], ["Ga", 0.3333, 0.1667, 0.3993], ["Ga", 0.5, 0.5, 0.3993], ["Ga", 0.6667, 0.8333, 0.3993], ["Ga", 0.5, 0.0, 0.3993], ["Ga", 0.6667, 0.3333, 0.3993], ["Ga", 0.8333, 0.6667, 0.3993], ["Ga", 0.8333, 0.1667, 0.3993], ["N", 0.1667, 0.6667, 0.3848], ["N", 0.3333, 1.0, 0.3848], ["N", 0.1667, 0.1667, 0.3848], ["N", 0.3333, 0.5, 0.3848], ["N", 0.5, 0.8333, 0.3848], ["N", 0.5, 0.3333, 0.3848], ["N", 0.6667, 0.6667, 0.3848], ["N", 0.8333, 1.0, 0.3848], ["N", 0.6667, 0.1667, 0.3848], ["N", 0.8333, 0.5, 0.3848], ["N", 0.0, 0.8333, 0.3848], ["N", 1.0, 0.3333, 0.3848], ["H", 0.3333, 1.0, 0.3618], ["H", 0.1667, 0.1667, 0.3618], ["H", 0.3333, 0.5, 0.3618], ["H", 0.5, 0.8333, 0.3618], ["H", 0.6667, 0.6667, 0.3618], ["H", 0.6667, 0.1667, 0.3618], ["H", 0.8333, 0.5, 0.3618], ["H", 0.0, 0.8333, 0.3618], ["H", 1.0, 0.3333, 0.3618], ["Ga", 0.9989, 0.5017, 0.0007], ["Ga", 0.168, 0.8356, 0.0003], ["Ga", 0.9988, 0.9941, 0.9982], ["Ga", 0.1659, 0.3338, 1.0], ["Ga", 0.3323, 0.6687, 0.9997], ["Ga", 0.3358, 0.1672, 0.9998], ["Ga", 0.5001, 0.5004, 0.0017], ["Ga", 0.6696, 0.836, 0.9996], ["Ga", 0.4986, 0.9988, 1.0], ["Ga", 0.6703, 0.3348, 0.0015], ["Ga", 0.8354, 0.6662, 0.9994], ["Ga", 0.8336, 0.1636, 0.0004], ["N", 0.1678, 0.6686, 0.0144], ["N", 0.3339, 0.0018, 0.0148], ["N", 0.1658, 0.1653, 0.0127], ["N", 0.331, 0.5009, 0.0143], ["N", 0.5014, 0.8335, 0.0141], ["N", 0.5006, 0.3344, 0.015], ["N", 0.668, 0.6681, 0.0139], ["N", 0.8358, 0.9987, 0.0143], ["N", 0.6675, 0.1633, 0.0146], ["N", 0.8344, 0.5014, 0.0155], ["N", 0.0017, 0.8333, 0.0149], ["N", 0.9998, 0.3321, 0.0145], ["Ga", 0.1669, 0.6672, 0.0585], ["Ga", 0.3333, 0.0003, 0.0587], ["Ga", 0.1662, 0.166, 0.0578], ["Ga", 0.3326, 0.5003, 0.0586], ["Ga", 0.5005, 0.8336, 0.0584], ["Ga", 0.5, 0.3333, 0.0589], ["Ga", 0.6676, 0.6673, 0.0583], ["Ga", 0.8339, 0.9997, 0.0584], ["Ga", 0.6668, 0.1658, 0.0586], ["Ga", 0.8337, 0.5007, 0.0589], ["Ga", 0.0002, 0.8334, 0.0585], ["Ga", 0.9999, 0.3331, 0.0586], ["N", 0.0, 0.5, 0.0732], ["N", 0.1667, 0.8333, 0.0732], ["N", 0.0, 0.0, 0.0732], ["N", 0.1667, 0.3333, 0.0732], ["N", 0.3333, 0.6667, 0.0732], ["N", 0.3333, 0.1667, 0.0732], ["N", 0.5, 0.5, 0.0732], ["N", 0.6667, 0.8333, 0.0732], ["N", 0.5, 0.0, 0.0732], ["N", 0.6667, 0.3333, 0.0732], ["N", 0.8333, 0.6667, 0.0732], ["N", 0.8333, 0.1667, 0.0732], ["Ga", 0.0, 0.5, 0.1174], ["Ga", 0.1667, 0.8333, 0.1174], ["Ga", 0.0, 0.0, 0.1174], ["Ga", 0.1667, 0.3333, 0.1174], ["Ga", 0.3333, 0.6667, 0.1174], ["Ga", 0.3333, 0.1667, 0.1174], ["Ga", 0.5, 0.5, 0.1174], ["Ga", 0.6667, 0.8333, 0.1174], ["Ga", 0.5, 0.0, 0.1174], ["Ga", 0.6667, 0.3333, 0.1174], ["Ga", 0.8333, 0.6667, 0.1174], ["Ga", 0.8333, 0.1667, 0.1174], ["N", 0.1667, 0.6667, 0.1318], ["N", 0.3333, 1.0, 0.1318], ["N", 0.1667, 0.1667, 0.1318], ["N", 0.3333, 0.5, 0.1318], ["N", 0.5, 0.8333, 0.1318], ["N", 0.5, 0.3333, 0.1318], ["N", 0.6667, 0.6667, 0.1318], ["N", 0.8333, 1.0, 0.1318], ["N", 0.6667, 0.1667, 0.1318], ["N", 0.8333, 0.5, 0.1318], ["N", 0.0, 0.8333, 0.1318], ["N", 1.0, 0.3333, 0.1318], ["Ga", 0.1667, 0.6667, 0.1761], ["Ga", 0.3333, 1.0, 0.1761], ["Ga", 0.1667, 0.1667, 0.1761], ["Ga", 0.3333, 0.5, 0.1761], ["Ga", 0.5, 0.8333, 0.1761], ["Ga", 0.5, 0.3333, 0.1761], ["Ga", 0.6667, 0.6667, 0.1761], ["Ga", 0.8333, 1.0, 0.1761], ["Ga", 0.6667, 0.1667, 0.1761], ["Ga", 0.8333, 0.5, 0.1761], ["Ga", 0.0, 0.8333, 0.1761], ["Ga", 1.0, 0.3333, 0.1761], ["N", 0.0, 0.5, 0.1905], ["N", 0.1667, 0.8333, 0.1905], ["N", 0.0, 0.0, 0.1905], ["N", 0.1667, 0.3333, 0.1905], ["N", 0.3333, 0.6667, 0.1905], ["N", 0.3333, 0.1667, 0.1905], ["N", 0.5, 0.5, 0.1905], ["N", 0.6667, 0.8333, 0.1905], ["N", 0.5, 0.0, 0.1905], ["N", 0.6667, 0.3333, 0.1905], ["N", 0.8333, 0.6667, 0.1905], ["N", 0.8333, 0.1667, 0.1905], ["Ga", 0.0, 0.5, 0.2348], ["Ga", 0.1667, 0.8333, 0.2348], ["Ga", 0.0, 0.0, 0.2348], ["Ga", 0.1667, 0.3333, 0.2348], ["Ga", 0.3333, 0.6667, 0.2348], ["Ga", 0.3333, 0.1667, 0.2348], ["Ga", 0.5, 0.5, 0.2348], ["Ga", 0.6667, 0.8333, 0.2348], ["Ga", 0.5, 0.0, 0.2348], ["Ga", 0.6667, 0.3333, 0.2348], ["Ga", 0.8333, 0.6667, 0.2348], ["Ga", 0.8333, 0.1667, 0.2348], ["N", 0.1667, 0.6667, 0.2492], ["N", 0.3333, 1.0, 0.2492], ["N", 0.1667, 0.1667, 0.2492], ["N", 0.3333, 0.5, 0.2492], ["N", 0.5, 0.8333, 0.2492], ["N", 0.5, 0.3333, 0.2492], ["N", 0.6667, 0.6667, 0.2492], ["N", 0.8333, 1.0, 0.2492], ["N", 0.6667, 0.1667, 0.2492], ["N", 0.8333, 0.5, 0.2492], ["N", 0.0, 0.8333, 0.2492], ["N", 1.0, 0.3333, 0.2492], ["H", 0.3333, 1.0, 0.2723], ["H", 0.1667, 0.1667, 0.2723], ["H", 0.3333, 0.5, 0.2723], ["H", 0.5, 0.8333, 0.2723], ["H", 0.6667, 0.6667, 0.2723], ["H", 0.6667, 0.1667, 0.2723], ["H", 0.8333, 0.5, 0.2723], ["H", 0.0, 0.8333, 0.2723], ["H", 1.0, 0.3333, 0.2723], ["Zr", 0.8548, 0.9985, 0.9279], ["O", 0.9702, 0.1823, 0.9049], ["O", 0.6567, 0.3042, 0.6725], ["O", 0.2089, 0.8787, 0.7298], ["Hf", 0.5337, 0.1801, 0.9347], ["O", 0.367, 0.6467, 0.7336], ["O", 0.5868, 0.9046, 0.8431], ["O", 0.1786, 0.3901, 0.845], ["Hf", 0.3342, 0.3334, 0.9335], ["Hf", 0.289, 0.7701, 0.7554], ["Hf", 0.1092, 0.7997, 0.8132], ["O", 0.8234, 0.3931, 0.7799], ["O", 0.4681, 0.4777, 0.7418], ["Hf", 0.7795, 0.9903, 0.8258], ["Hf", 0.6865, 0.0603, 0.7608], ["O", 0.8089, 0.1524, 0.7977], ["O", 0.2908, 0.9439, 0.7882], ["O", 0.782, 0.1574, 0.8531], ["Zr", 0.3317, 0.4749, 0.7043], ["O", 0.0462, 0.0179, 0.7317], ["O", 0.6502, 0.746, 0.729], ["O", 0.6726, 0.8437, 0.9569], ["O", 0.3317, 0.2384, 0.843], ["O", 0.398, 0.6227, 0.8513], ["Hf", 0.8034, 0.3253, 0.6994], ["O", 0.5761, 0.5356, 0.8575], ["O", 0.1673, 0.3358, 0.9559], ["O", 0.4107, 0.0097, 0.9025], ["O", 0.3619, 0.658, 0.6765], ["O", 0.3856, 0.5037, 0.9055], ["O", 0.8541, 0.6722, 0.9589], ["O", 0.1518, 0.4298, 0.7853], ["Hf", 0.0215, 0.702, 0.7023], ["O", 0.9621, 0.3278, 0.7289], ["O", 0.2046, 0.9708, 0.8413], ["O", 0.9826, 0.0929, 0.8458], ["O", 0.6688, 0.8433, 0.6734], ["O", 0.5137, 0.338, 0.9113], ["O", 0.7242, 0.9407, 0.8922], ["Hf", 0.0086, 0.4555, 0.7632], ["O", 0.6583, 0.6792, 0.9064], ["Zr", 0.8633, 0.8729, 0.7527], ["Hf", 0.251, 0.585, 0.8196], ["Hf", 0.9906, 0.579, 0.8702], ["O", 0.6746, 0.1976, 0.7328], ["O", 0.2327, 0.2432, 0.894], ["O", 0.9815, 0.9618, 0.9565], ["Zr", 0.5887, 0.0324, 0.8798], ["O", 0.1387, 0.7397, 0.9046], ["O", 0.5078, 0.5091, 0.6791], ["O", 0.3229, 0.1487, 0.6732], ["Zr", 0.1276, 0.0693, 0.8677], ["O", 0.7098, 0.4436, 0.7268], ["O", 0.0976, 0.6174, 0.7326], ["Hf", 0.3483, 0.0207, 0.6968], ["O", 0.3859, 0.2306, 0.781], ["O", 0.8524, 0.1958, 0.6773], ["O", 0.1742, 0.841, 0.9582], ["Hf", 0.32, 0.8318, 0.928], ["O", 0.6237, 0.3861, 0.8065], ["Hf", 0.6773, 0.5077, 0.8943], ["Hf", 0.7429, 0.2906, 0.8217], ["O", 0.7571, 0.4464, 0.8596], ["O", 0.0045, 0.9359, 0.8999], ["O", 0.6868, 0.184, 0.9095], ["O", 0.6701, 0.3187, 0.9613], ["O", 0.1698, 0.6868, 0.8443], ["O", 0.9988, 0.0495, 0.6742], ["O", 0.8276, 0.6552, 0.6756], ["Hf", 0.3555, 0.4161, 0.8627], ["O", 0.5749, 0.1447, 0.788], ["O", 0.0188, 0.8687, 0.7817], ["O", 0.0037, 0.4864, 0.9601], ["O", 0.968, 0.5161, 0.6786], ["O", 0.4964, 0.9122, 0.7402], ["O", 0.7086, 0.6599, 0.7815], ["Hf", 0.6817, 0.5912, 0.709], ["O", 0.8251, 0.0371, 0.734], ["O", 0.4119, 0.507, 0.8008], ["O", 0.9535, 0.4163, 0.837], ["O", 0.1335, 0.6565, 0.7878], ["Hf", 0.7207, 0.5882, 0.8218], ["O", 0.1673, 0.8414, 0.6744], ["Hf", 0.9966, 0.3378, 0.9367], ["O", 0.1361, 0.1485, 0.7849], ["Hf", 0.5086, 0.6792, 0.9354], ["O", 0.3547, 0.1891, 0.9577], ["O", 0.3945, 0.7321, 0.7902], ["O", 0.4796, 0.9648, 0.6767], ["Hf", 0.2738, 0.34, 0.7745], ["O", 0.2011, 0.3061, 0.7314], ["Hf", 0.0062, 0.1674, 0.7069], ["Zr", 0.5273, 0.6652, 0.7703], ["O", 0.4716, 0.9966, 0.9586], ["O", 0.4749, 0.5055, 0.9599], ["Hf", 0.003, 0.7893, 0.9311], ["O", 0.3501, 0.6932, 0.9574], ["O", 0.4651, 0.7948, 0.9037], ["O", 0.5489, 0.1477, 0.8465], ["O", 0.883, 0.7278, 0.7284], ["Hf", 0.5826, 0.2932, 0.7588], ["Hf", 0.985, 0.28, 0.8636], ["Hf", 0.2029, 0.0394, 0.7599], ["O", 0.4019, 0.1437, 0.733], ["Hf", 0.3981, 0.1269, 0.8193], ["O", 0.1699, 0.3476, 0.6769], ["Hf", 0.5907, 0.7465, 0.8683], ["Zr", 0.5227, 0.8183, 0.6999], ["O", 0.9253, 0.6762, 0.8333], ["O", 0.8604, 0.1557, 0.9583], ["O", 0.8811, 0.6258, 0.9014], ["O", 0.7427, 0.7879, 0.8376], ["O", 0.7042, 0.8919, 0.7828], ["O", 0.0117, 0.4317, 0.8952]]}, "definitions": "The barrier for holes is the channel's valence edge less the insulator's, and that for electrons is the insulator's conduction edge less the channel's. By our own rule, the glass's valence edge passes over one filled level for every 20 anions, which in oxides usually puts it 0.2 to 0.7 eV under the highest, and with nitrogen can put it further. Its conduction edge passes over up to as many empty levels that are spread over fewer than ten atoms.", "notes_on_the_results": {"known_limit": "Against 12 measured cases on GaN and SiC, ten of this method's conduction edges were within about 0.8 eV, as often high as low. MgO's was about 3 eV too low, and that of an oxide of Al and Ti 1.5 eV too high. So a change in the barrier for electrons between insulators was no better than predicting none. "}, "run_times": ["r²SCAN and HSE06 on the channel's crystal (4 atoms): 11 s on 16 vCPUs (Intel Xeon).", "melt, quench and vibrations of the glass with PET-MAD, 6 runs (105 atoms): 1,433 to 2,146 s each on 4 vCPUs (AMD EPYC).", "r²SCAN relaxation of the glass in the DFT code, 6 runs (105 atoms): 159 to 619 s each on 16 vCPUs (AMD EPYC, Intel Xeon).", "levels of the glass in the DFT code, once with HSE06 and twice with dielectric-dependent PBE0, 6 runs (105 atoms): 418 to 557 s each on 16 vCPUs (AMD EPYC).", "melt and quench of the insulator on the channel with PET-MAD, 10 runs (282 atoms): 700 to 2,130 s each on 16 vCPUs (AMD EPYC, Intel Xeon).", "r²SCAN relaxation of the stack in the DFT code, 10 runs (372 atoms): 416 to 819 s each on 16 vCPUs (AMD EPYC, Intel Xeon)."]}